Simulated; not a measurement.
{"formula": "Pt2Al", "space_group": "Pnma", "property": "plasma frequency and Fermi velocity", "method": {"name": "r²SCAN", "program": "The DFT code and BoltzTraP2 26.3.1", "known_error": "In our tests on 28 metals, its plasma frequencies missed the measured ones by 13% in the median and were mostly too high, most of all in the magnets Fe and FeSn, at 1.7 and 2.6 times the measured."}, "notes": ["BoltzTraP2 interpolated the bands from 1350 irreducible k-points. The sums over the Fermi surface are at 300 K, without spin–orbit coupling. The plasma frequency is Drude's, unscreened. All electrons are taken to have one mean free path λ, which isn't calculated. Correlations that make electrons heavier are left out."], "values": {"plasma_frequency_eV": 4.17, "rms_fermi_velocity_1e5_m_per_s": 5.14, "resistivity_times_mean_free_path_1e-16_ohm_m2": 15.8, "lowest_plasma_frequency_eV": 3.3, "highest_plasma_frequency_eV": 4.89, "resistivity_times_mean_free_path_along_best_axis_1e-16_ohm_m2": 12.6, "resistivity_times_mean_free_path_along_worst_axis_1e-16_ohm_m2": 24.2}, "structure": {"cell": {"a": 5.419, "b": 4.07, "c": 7.94}, "sites": [["Pt", "4c", 0.0455, 0.25, 0.2092], ["Pt", "4c", 0.1594, 0.25, 0.5684], ["Al", "4c", 0.1893, 0.25, 0.8962]], "relaxed_in": "r²SCAN", "starting_structure": "a calculated one from the Materials Project"}, "ground_state": {"method": "r²SCAN", "program": "dft", "energy_above_hull_meV_per_atom": 0, "magnetic_order": "none"}, "notes_on_the_results": {"notes": ["The plasma frequency is 4.89 eV along c, 4.16 along b and 3.30 along a, with a root mean square of 4.17.", "The resistivity times λ is 12.6 × 10⁻¹⁶ Ω m² along c, 14.5 along b and 24.2 along a, with a harmonic mean of 15.8."]}, "run_times": {"this_property": ["r²SCAN single point with band energies, 8 runs (12 atoms, 240 k-points): from 8 s (bands at 210 k-points) to 49 s (bands at 675 k-points) on 16 vCPUs, summing to 3.5 min.", "BoltzTraP2, band interpolation and Boltzmann transport, 4 runs (12 atoms, 4 bands): from 4 s (84 irreducible k-points) to 12 s (1,350 irreducible k-points) on 4 vCPUs (AMD EPYC), summing to 26 s.", "Together these used 57 vCPU-minutes."]}}